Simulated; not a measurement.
{"formula": "CaMgAu", "space_group": "P4/nmm", "property": "Bader charges", "method": {"name": "r²SCAN, with Bader's analysis of the density", "program": "our DFT code", "known_error": "In our tests on over 100 crystals, our DFT code's and VASP's mean charges of an element differed by 0.01 e in the median, and by about 0.3 e at most, in perchlorates, where our DFT code's match a calculation with all the electrons."}, "notes": ["A Bader charge is not an oxidation state: in a salt it's usually smaller, and in an alloy it also counts how the atoms share the space.", "Our own script averages the atoms' charges, and gives any maximum of the density on a bond between two like atoms of a non-metal or metalloid to those atoms.", "Electrons between the atoms, as in an electride, count as an atom's unless the density has a maximum there.", "The values leave out spin–orbit coupling."], "caution": "The crystal's structure or ground state is in some doubt; see the notes after the results.", "values": {"mean_charges_e": {"Ca": 1.38, "Mg": 1.42, "Au": -2.8}, "mean_basin_volumes_Å3": {"Ca": 15.7, "Mg": 7.8, "Au": 48.2}}, "structure": {"origin_choice": 2, "cell": {"a": 4.339, "c": 7.628}, "sites": [["Ca", "2c", 0.25, 0.25, 0.355], ["Mg", "2a", 0.75, 0.25, 0], ["Au", "2c", 0.25, 0.25, 0.7692]], "relaxed_in": "r²SCAN", "starting_structure": "a calculated one from the Alexandria database"}, "ground_state": {"method": "r²SCAN", "program": "our DFT code", "energy_above_hull_meV_per_atom": 26, "magnetic_order": "none"}, "notes_on_the_results": {"notes": ["The remaining notes are on the crystal's structure and ground state.", "The crystal lies 26 meV per atom above another structure of this formula, one from OQMD in space group Pnma."]}, "run_times": {"this_property": ["Our DFT code, r²SCAN single point with Bader charges (6 atoms, 640 k-points): 22 s on 4 vCPUs (Intel Xeon)."]}}